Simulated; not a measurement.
{"material": "amorphous Ge₄₅Se₅₅", "family": "selector and phase-change alloys", "design": {"base": "Ge", "second": "Se", "second_percent": 55, "third": null, "third_percent": 0, "fourth": null, "fourth_percent": 0}, "nominal_atomic_percent": {"Ge": 45.0, "Se": 55.0}, "method": "One cell of this glass, which learned potentials quenched from the melt and DFT then relaxed. One cell's values scatter about the glass's. The melts were cooled under a load, which was chosen to bring six trial glasses near their measured densities. So fast a quench leaves more disorder than a real glass has, and the composition may really crystallise or unmix. VASP then calculated the cells in r²SCAN+rVV10 at one k-point, without spin. A cell counts as relaxed if no force is over 0.15 eV/Å. A learned potential proposes how the ions follow a strain or a field, and directions in which it slides are pinned. That can leave one cell's modulus a fifth too high. The moduli are Voigt's averages, an upper bound. Neighbours are counted within 0.4 Å of the sum of their covalent radii but not across four-membered rings, and their means are over the atoms. The mean bond length averages each kind of bond's median. The formation energy is from the elements' crystals and molecules, whose runs had their own cutoff and k-meshes, with no correction. The electrons' responses are plain r²SCAN's. The spectrum is of independent electrons on a finer mesh, with the empty bands raised by HSE06's shift. Tauc's line is fitted where α is 100,000 to 400,000 per cm. The index is at 1550 nm, from that spectrum alone. The index leaves out the defects' absorption, below the Tauc gap or under 0.25 eV in r²SCAN. A nearly gapless cell's index can be a fifth from the others'.", "check_against_measurements": {"summary": "Against measurements on chalcogenide films and glasses, this method's mean error, and its root-mean-square error in a change, were: density 3% low and 4% (32 cases, and 1 with no value); Young's modulus 14% low and 20% (32 cases); index 7% high and 11% (18 cases); dielectric constant κ 4% high and 24% (8 cases, and 2 with no value); Tauc gap 22% low and 29% (27 cases). Over amorphous materials of all sorts, they were 1% high and 2% for 50 bond lengths, and 1% high and 13% for 53 coordination numbers. Between like materials the Tauc gap did no better than predicting no change. There were too few cases to judge dielectric constant κ. No formation energy or thermal conductivity was compared.", "properties": {"density": {"bar": "met", "least_change_taken_as_resolved": "10%"}, "Young's modulus": {"bar": "missed, with an error in a change of 20%, against a bar of 13% and 44% for predicting no change", "least_change_taken_as_resolved": "22%"}, "refractive index": {"bar": "missed, with an error in a change of 11%, against a bar of 3.5% and 22% for predicting no change", "least_change_taken_as_resolved": "13%"}, "mean bond length": {"bar": "missed, with an error in a change of 2.7% among films, against a bar of 2% and 22% for predicting no change", "least_change_taken_as_resolved": "4%"}, "mean coordination number": {"bar": "missed, with an error in a change of 13% (15% among films), against a bar of 10% and 69% for predicting no change", "least_change_taken_as_resolved": "17%"}}, "failed": {"Tauc gap, between like materials": "an error in a change of 29%, against a bar of 9% and 24% for predicting no change"}}, "atoms_in_the_cell": {"Ge": 45, "Se": 55}, "density_g_per_cm3": 4.575, "youngs_modulus_gpa": 25.596, "mean_coordination": 2.88, "mean_bond_length_angstrom": 2.458, "formation_energy_ev_per_atom": -0.146, "static_dielectric_constant": 16.877, "refractive_index": 3.074, "tauc_gap_ev": 1.087, "bulk_modulus_gpa": 17.045, "shear_modulus_gpa": 10.241, "electronic_dielectric_constant": 8.813, "hse06_gap_between_levels_at_gamma_ev": 1.327, "failures": [], "structure_from_the_learned_potential": {"cubic_cell_side_angstrom": 13.975, "positions_angstrom": {"Ge": [[7.155, 10.279, 4.298], [10.346, 4.723, 13.372], [5.605, 7.261, 5.675], [0.328, 1.263, 5.179], [0.476, 13.515, 7.021], [6.556, 5.773, 3.613], [0.684, 9.811, 12.437], [8.952, 10.209, 1.201], [3.801, 3.698, 13.35], [9.479, 4.265, 2.462], [8.98, 4.346, 5.905], [5.064, 0.128, 12.932], [12.195, 10.712, 9.583], [1.529, 5.254, 12.105], [11.272, 0.634, 8.461], [1.846, 1.371, 3.146], [2.726, 10.994, 10.168], [11.209, 11.968, 13.685], [11.895, 7.834, 6.857], [6.686, 5.812, 0.375], [0.483, 3.61, 0.673], [12.174, 11.245, 1.878], [11.764, 4.833, 10.603], [5.844, 0.021, 9.963], [3.506, 1.331, 6.262], [2.417, 7.738, 1.132], [13.564, 11.208, 7.441], [7.544, 9.289, 7.703], [6.423, 12.974, 5.992], [7.057, 6.582, 9.134], [7.619, 12.004, 12.303], [2.147, 8.499, 4.739], [9.762, 2.612, 7.777], [1.24, 8.079, 8.816], [13.048, 0.441, 1.353], [7.597, 11.709, 7.872], [6.289, 5.356, 11.274], [6.65, 1.663, 8.257], [11.032, 10.113, 12.037], [4.008, 11.171, 3.054], [10.025, 11.712, 8.559], [2.065, 5.794, 7.578], [12.96, 4.613, 4.104], [0.478, 10.307, 2.333], [13.278, 3.777, 7.652]], "Se": [[9.055, 12.559, 0.656], [6.844, 9.566, 2.04], [1.735, 2.915, 6.176], [10.647, 9.687, 2.783], [6.069, 11.65, 9.736], [1.948, 3.703, 2.54], [12.447, 2.719, 1.59], [8.128, 3.025, 9.498], [12.075, 13.267, 3.173], [7.736, 4.171, 12.938], [10.604, 5.62, 4.323], [0.08, 5.108, 10.05], [11.098, 12.944, 6.74], [7.535, 3.529, 4.075], [6.906, 5.412, 7.024], [8.114, 12.394, 4.316], [1.934, 10.228, 7.847], [4.841, 2.896, 7.381], [2.062, 10.295, 0.406], [12.242, 2.484, 5.299], [3.694, 0.295, 10.948], [2.848, 13.374, 7.462], [4.642, 3.721, 10.911], [11.226, 2.949, 11.855], [8.385, 6.511, 1.963], [3.938, 8.592, 2.926], [4.728, 1.705, 0.609], [4.017, 0.786, 3.988], [13.769, 5.693, 13.892], [5.441, 11.87, 13.544], [9.029, 9.092, 13.091], [0.444, 7.928, 2.791], [3.27, 6.208, 5.45], [13.637, 0.849, 8.899], [12.783, 8.291, 9.233], [12.738, 8.764, 13.19], [1.679, 11.432, 4.013], [5.028, 10.572, 5.345], [8.932, 8.056, 9.227], [5.752, 7.23, 12.705], [12.287, 13.955, 13.132], [2.236, 8.48, 11.117], [7.205, 0.615, 11.886], [1.477, 2.699, 12.664], [0.478, 11.745, 11.122], [10.99, 4.793, 8.321], [5.02, 5.108, 1.868], [1.412, 0.08, 1.214], [10.189, 13.448, 10.262], [5.436, 8.245, 8.453], [13.785, 6.03, 6.301], [12.878, 9.793, 5.655], [8.043, 0.987, 6.528], [8.376, 8.624, 5.534], [10.544, 6.495, 11.667]]}}, "structure_relaxed_by_dft": {"cubic_cell_side_angstrom": 14.032, "positions_angstrom": {"Ge": [[7.051, 10.337, 4.355], [10.352, 4.752, 13.473], [5.598, 7.233, 5.779], [0.255, 1.239, 5.132], [0.291, 13.612, 7.027], [6.713, 5.808, 3.729], [0.684, 9.968, 12.413], [8.906, 10.278, 1.265], [3.877, 3.585, 13.508], [9.637, 4.23, 2.466], [9.115, 5.001, 6.061], [5.152, 0.028, 12.987], [12.308, 10.87, 9.597], [1.664, 5.266, 12.186], [11.107, 0.837, 8.342], [1.853, 1.241, 3.147], [2.924, 10.931, 10.161], [11.194, 11.921, 13.686], [11.906, 7.933, 6.744], [6.737, 5.819, 0.468], [0.588, 3.572, 0.672], [12.199, 11.194, 1.809], [11.909, 4.859, 10.739], [5.989, 0.084, 10.019], [3.445, 1.256, 6.351], [2.368, 7.624, 1.196], [13.643, 11.253, 7.454], [7.536, 9.314, 7.796], [6.407, 13.057, 6.076], [6.932, 6.63, 9.238], [7.755, 12.026, 12.354], [2.116, 8.479, 4.784], [9.729, 2.901, 7.658], [1.131, 8.127, 8.826], [13.158, 0.346, 1.277], [7.714, 11.745, 7.826], [6.208, 5.422, 11.363], [6.699, 1.741, 8.315], [10.828, 10.174, 11.915], [3.955, 11.173, 3.094], [10.158, 11.816, 8.462], [2.039, 5.844, 7.611], [13.238, 4.596, 4.035], [0.439, 10.249, 2.302], [13.386, 3.828, 7.63]], "Se": [[9.068, 12.626, 0.697], [6.809, 9.568, 2.102], [1.758, 2.896, 6.036], [10.623, 9.747, 2.832], [6.259, 11.781, 9.765], [2.15, 3.558, 2.472], [12.613, 2.646, 1.573], [8.184, 3.108, 9.556], [12.144, 13.262, 3.083], [7.725, 4.254, 12.951], [11.061, 5.734, 3.845], [0.16, 5.171, 10.173], [11.058, 13.19, 6.625], [7.816, 3.703, 4.35], [6.725, 5.364, 7.223], [7.966, 12.472, 4.265], [1.899, 10.256, 7.846], [4.812, 2.856, 7.388], [2.046, 10.157, 0.41], [12.282, 2.576, 5.344], [3.811, 0.249, 10.995], [2.653, 13.497, 7.656], [4.633, 3.705, 11.012], [11.358, 2.991, 12.02], [8.481, 6.522, 1.984], [3.903, 8.57, 2.975], [4.765, 1.543, 0.65], [3.96, 0.524, 4.127], [13.95, 5.699, 14.001], [5.531, 11.804, 13.512], [8.978, 9.107, 13.259], [0.384, 7.888, 2.845], [3.266, 6.148, 5.482], [13.481, 0.947, 8.873], [12.691, 8.388, 9.132], [12.738, 8.95, 13.062], [1.597, 11.398, 4.006], [4.932, 10.598, 5.424], [8.896, 7.993, 9.287], [5.645, 7.209, 12.914], [12.412, 13.854, 13.125], [2.141, 8.474, 11.144], [7.304, 0.604, 12.011], [1.58, 2.682, 12.705], [0.909, 11.986, 11.268], [11.154, 4.865, 8.475], [5.185, 4.983, 2.004], [1.465, 14.026, 1.148], [10.073, 13.616, 10.118], [5.382, 8.382, 8.602], [13.861, 6.115, 6.314], [12.793, 9.953, 5.622], [8.072, 0.948, 6.618], [8.326, 8.688, 5.58], [10.658, 6.522, 11.795]]}}, "run_times": ["melt and quench on a learned NEP in LAMMPS, and an anneal on PET-MAD-S 1.6, 6 runs (100 atoms): 1,079 to 1,331 s each on 4 vCPUs (AMD EPYC).", "r²SCAN+rVV10 relaxation in VASP, 6 runs (100 atoms): 503 to 669 s each on 16 vCPUs (AMD EPYC, Intel Xeon).", "r²SCAN response to a field in VASP, 4 runs (100 atoms): 1,358 to 2,165 s each on 16 vCPUs (AMD EPYC, Intel Xeon).", "r²SCAN+rVV10 force constants in VASP, 4 runs (100 atoms): 426 to 824 s each on 16 vCPUs (AMD EPYC, Intel Xeon).", "r²SCAN+rVV10 elastic constants in VASP, 6 runs (100 atoms): 595 to 1,109 s each on 16 vCPUs (AMD EPYC).", "HSE06 levels in VASP, 4 runs (100 atoms): 145 to 193 s each on 16 vCPUs (AMD EPYC).", "r²SCAN optical spectrum in VASP, 4 runs (100 atoms): 332 to 570 s each on 16 vCPUs (AMD EPYC)."]}